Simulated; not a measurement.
{"formula": "InSbSe", "space_group": "Cm", "property": "dielectric response", "method": {"name": "r²SCAN perturbation theory for the field, and r²SCAN+rVV10 finite displacements for the vibrations, at 0 K", "program": "dft", "known_error": "In our tests against measurements, in r²SCAN, electronic permittivities of main-group and closed-shell compounds were typically 4% too high (65 crystals), and static ones under 20 were 4% off (85, mostly measured at room temperature)."}, "notes": ["In our tests on crystals that have gaps under 1.5 eV and no Pb or Bi, the electronic permittivity was up to 40% off.", "The indices and the reflectance, at normal incidence, hold well below the gap and above the vibrations, and the polarisability is by Clausius and Mossotti's relation. A single permittivity is a mean over directions, and the single index and the reflectance follow from the mean electronic permittivity. The principal indices are listed lowest first, and the birefringence is their spread.", "Tensors have x along a and y in the plane of a and b, and a Born tensor is that of the atom at its site's listed position, with a row for each direction of the field. An element's sites are numbered in the structure's order.", "The listed frequencies are harmonic, at Γ and transverse, with each degenerate set given once. Stability away from Γ wasn't calculated.", "The static permittivity is for a cell that keeps its shape, so it leaves out any part from a piezoelectric strain.", "The values leave out spin–orbit coupling.", "The remaining notes are on the crystal's structure and ground state.", "The gap in r²SCAN+rVV10 is typically 20 to 30% too narrow, by our tests."], "values": {"static_permittivity": 9.65, "electronic_permittivity": 7.7, "ionic_permittivity": 1.95, "refractive_index": 2.77, "principal_refractive_indices": [2.605, 2.728, 2.977], "birefringence": 0.372, "reflectance_below_the_gap": 0.221, "electronic_polarisability_Å3_per_formula_unit": 16.6, "static_permittivity_tensor": [[8.34, 0, -0.4], [0, 11.4, 0], [-0.4, 0, 9.24]], "electronic_permittivity_tensor": [[7.29, 0, 0.28], [0, 8.86, 0], [0.28, 0, 6.94]], "born_charges_e": [{"site": "In1", "mean": 2.19, "tensor": [[1.12, 0, -0.32], [0, 2.76, 0], [0.08, 0, 2.69]]}, {"site": "In2", "mean": 2.23, "tensor": [[2.04, 0, -0.66], [0, 2.51, 0], [-1.21, 0, 2.13]]}, {"site": "Sb1", "mean": 0.06, "tensor": [[0.48, 0, -0.04], [0, -0.16, 0], [0.39, 0, -0.15]]}, {"site": "Sb2", "mean": -0.2, "tensor": [[-0.27, 0, 0.39], [0, -0.16, 0], [0.12, 0, -0.15]]}, {"site": "Se1", "mean": -2.31, "tensor": [[-1.5, 0, 0.39], [0, -2.5, 0], [0.34, 0, -2.92]]}, {"site": "Se2", "mean": -1.97, "tensor": [[-1.86, 0, 0.24], [0, -2.45, 0], [0.28, 0, -1.59]]}], "infrared_active_frequencies_cm-1": [34, 46, 59, 71, 86, 129, 148, 162, 168, 171, 179, 183, 192, 209, 214], "permittivity_that_each_adds": [0.0, 0.07, 0.01, 0.11, 0.02, 0.11, 0.05, 0.01, 0.54, 0.65, 0.09, 0.0, 0.0, 0.16, 0.13], "other_optical_frequencies_cm-1": [], "highest_polar_longitudinal_frequency_cm-1": 221}, "structure": {"cell": {"a": 15.952, "b": 4.063, "c": 6.801, "beta": 114.14}, "sites": [["In", "2a", 0, 0, 0], ["In", "2a", 0.4903, 0, 0.4518], ["Sb", "2a", 0.1882, 0, 0.2714], ["Sb", "2a", 0.6816, 0, 0.5589], ["Se", "2a", 0.4206, 0, 0.7426], ["Se", "2a", 0.8943, 0, 0.2162]], "relaxed_in": "r²SCAN+rVV10", "starting_structure": "a calculated one from the Alexandria database"}, "ground_state": {"method": "r²SCAN+rVV10", "program": "dft", "energy_above_hull_meV_per_atom": 29, "magnetic_order": "none"}, "notes_on_the_results": {"notes": ["Light that passes straight through the layers has indices of 2.606 and 2.977, which differ by 0.372.", "For a field straight across the layers the static permittivity is 8.20. Of the 1.95 that the ions add to the mean permittivity, 0.65 comes from the vibration at 171 cm⁻¹ (kinetic energy 60% Se and 39% In), 0.54 from that at 168 cm⁻¹ (51% Se and 42% In) and 0.16 from that at 209 cm⁻¹ (50% Se and 41% In). The lowest vibration that adds 0.1 or more is at 71 cm⁻¹ (47% Sb, 39% In and 14% Se), and adds 0.11. The polar vibrations' mean frequency, weighted by what each adds and taken over inverse squares, is 149 cm⁻¹. That leaves out those under 71 cm⁻¹, which together add only 0.07.", "The lowest optical vibration's kinetic energy is 49% Sb, 34% In and 18% Se, and the highest one's 55% In and 35% Se."]}, "run_times": {"this_property": ["r²SCAN+rVV10 finite-difference Γ-point phonons with their ground state (6 atoms, 80 k-points): 59 s on 16 vCPUs (AMD EPYC).", "r²SCAN DFPT permittivity and Born charges with their ground state (6 atoms, 80 k-points, 675-point k-mesh for the density and further k-points of its own for the field's response): 1.9 min on 16 vCPUs (AMD EPYC).", "Together these used 46 vCPU-minutes."]}}